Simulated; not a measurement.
{"material": "amorphous Si₆₄C₃₆ at 2.618 g/cm³", "family": "covalent amorphous films", "design": {"base": "Si", "second": "C", "second_percent": 36, "third": null, "third_percent": 0, "fourth": null, "fourth_percent": 0, "packing": 105}, "nominal_atomic_percent": {"C": 36.0, "Si": 64.0}, "method": "One cell of this glass, which learned potentials quenched from the melt and DFT then relaxed. One cell's values scatter about the glass's. Springs hindered gas molecules from forming while it was hot, and where there is Si they also hinder any O from bonding to C or H. The density is an input. So fast a quench leaves far more dangling bonds than a real film has, and the composition may really crystallise or unmix. VASP then calculated the cells in r²SCAN+rVV10 at one k-point, without spin. A cell counts as relaxed if no force is over 0.15 eV/Å. A learned potential proposes how the ions follow a strain or a field, and directions in which it slides are pinned. That can leave one cell's modulus a fifth too high. The moduli are Voigt's averages, an upper bound. Neighbours are counted within 0.4 Å of the sum of their covalent radii but not across four-membered rings, and their means are over the atoms other than hydrogen. The mean bond length averages each kind of bond's median, and leaves out bonds to hydrogen. The formation energy is from the elements' crystals and molecules, whose runs had their own cutoff and k-meshes, with no correction. The electrons' responses are plain r²SCAN's. The spectrum is of independent electrons on a finer mesh, with the empty bands raised by HSE06's shift. The index is at 633 nm, from ε∞ in a finite field, with that spectrum's dispersion. A defect's absorption can pull a cell's index below √ε∞.", "check_against_measurements": {"summary": "Against measurements on deposited films, at their measured densities, this method's mean error, and its root-mean-square error in a change, were: Young's modulus 15% high and 31% (9 cases, and 4 with no value); index 31% high and 76% (10 cases, and 7 with no value); dielectric constant κ 4% low and 23% (13 cases, and 1 with no value). Over amorphous materials of all sorts, they were 1% high and 2% for 50 bond lengths, and 1% high and 13% for 53 coordination numbers. The index did no better than predicting no change. No formation energy or thermal conductivity was compared.", "properties": {"Young's modulus": {"bar": "missed, with an error in a change of 31%, against a bar of 22% and 143% for predicting no change", "least_change_taken_as_resolved": "37%"}, "dielectric constant κ": {"bar": "missed, with an error in a change of 23%, against a bar of 15% and 40% for predicting no change", "least_change_taken_as_resolved": "27%"}, "mean bond length": {"bar": "missed, with an error in a change of 2.7% among films, against a bar of 2% and 22% for predicting no change", "least_change_taken_as_resolved": "4%"}, "mean coordination number": {"bar": "missed, with an error in a change of 13% (15% among films), against a bar of 10% and 69% for predicting no change", "least_change_taken_as_resolved": "17%"}}, "failed": {"refractive index": "an error in a change of 76%, against a bar of 3.5% and 18% for predicting no change"}}, "atoms_in_the_cell": {"C": 36, "Si": 64}, "density_g_per_cm3": 2.618, "youngs_modulus_gpa": 192.701, "mean_coordination": 3.94, "mean_bond_length_angstrom": 2.052, "formation_energy_ev_per_atom": 0.257, "pressure_gpa": -5.269, "bulk_modulus_gpa": 99.115, "shear_modulus_gpa": 81.933, "hse06_gap_between_levels_at_gamma_ev": 0.269, "failures": ["It gave no response to a field. Its gap in r²SCAN is under 0.25 eV, which is too narrow for a finite field."], "structure_from_the_learned_potential": {"cubic_cell_side_angstrom": 11.225, "positions_angstrom": {"C": [[1.467, 3.004, 3.513], [10.855, 3.76, 10.501], [3.196, 9.591, 5.685], [8.854, 5.451, 11.099], [8.448, 6.212, 3.081], [9.885, 5.794, 8.162], [10.498, 8.39, 3.942], [2.62, 7.46, 0.962], [6.84, 9.834, 0.163], [8.234, 2.751, 8.992], [7.918, 4.799, 5.587], [9.495, 11.007, 10.537], [10.925, 5.519, 5.017], [8.348, 11.107, 2.208], [7.251, 7.475, 9.243], [0.969, 7.682, 6.883], [2.076, 7.265, 3.967], [7.669, 1.921, 4.327], [2.794, 10.711, 0.662], [9.086, 8.175, 1.041], [4.315, 9.081, 2.879], [9.981, 0.082, 5.092], [5.118, 6.173, 3.865], [6.265, 7.064, 1.017], [9.643, 3.48, 3.367], [0.263, 9.2, 0.882], [4.388, 8.406, 9.974], [7.134, 8.693, 3.348], [8.273, 2.411, 0.826], [11.158, 1.162, 1.383], [10.176, 8.828, 9.107], [1.445, 10.618, 3.447], [11.187, 6.134, 1.873], [0.635, 6.653, 10.063], [6.429, 3.876, 3.125], [2.476, 2.799, 0.536]], "Si": [[7.771, 10.622, 9.901], [1.313, 4.179, 5.058], [5.215, 5.596, 0.559], [0.473, 7.22, 5.02], [1.829, 6.301, 2.267], [11.041, 7.302, 8.455], [6.999, 4.139, 8.685], [8.323, 5.946, 9.35], [4.404, 8.216, 8.054], [8.816, 3.17, 5.167], [9.399, 5.785, 6.308], [8.635, 7.843, 4.069], [5.629, 7.694, 2.83], [1.35, 8.137, 11.009], [5.424, 3.802, 10.381], [1.78, 10.889, 8.529], [9.985, 9.233, 10.974], [2.96, 1.707, 8.131], [4.159, 1.477, 3.443], [8.977, 3.522, 10.728], [3.318, 6.133, 4.923], [0.607, 2.705, 0.438], [8.372, 8.825, 8.505], [11.223, 10.076, 4.606], [10.773, 5.569, 0.034], [2.886, 9.701, 10.17], [5.169, 1.15, 7.232], [6.691, 9.941, 4.761], [7.916, 9.385, 1.753], [2.673, 6.826, 7.226], [10.098, 5.3, 3.289], [4.768, 10.032, 6.496], [9.366, 0.798, 0.91], [2.069, 5.512, 9.247], [4.836, 4.688, 2.634], [1.344, 2.059, 6.39], [3.115, 3.352, 10.01], [3.583, 1.266, 1.043], [6.461, 0.024, 1.365], [9.526, 2.666, 7.535], [6.309, 4.552, 6.545], [1.547, 9.535, 6.532], [6.156, 8.238, 10.714], [2.039, 1.201, 4.234], [10.63, 10.709, 8.919], [1.035, 10.789, 1.582], [11.125, 2.649, 2.633], [3.604, 6.795, 10.7], [5.183, 10.704, 3.217], [10.459, 0.71, 6.752], [11.02, 4.23, 8.6], [6.873, 1.358, 9.059], [7.015, 5.382, 4.019], [5.947, 2.636, 4.593], [3.323, 9.1, 1.424], [8.104, 6.594, 1.199], [8.122, 7.89, 6.339], [8.407, 0.239, 4.163], [2.597, 3.882, 2.231], [10.65, 7.989, 2.068], [6.504, 1.974, 0.131], [7.966, 2.91, 2.671], [2.76, 9.125, 4.009], [6.311, 6.963, 7.555]]}}, "structure_relaxed_by_dft": {"cubic_cell_side_angstrom": 11.225, "positions_angstrom": {"C": [[1.464, 3.007, 3.527], [10.875, 3.781, 10.503], [3.204, 9.537, 5.697], [8.858, 5.457, 11.104], [8.443, 6.215, 3.092], [9.888, 5.783, 8.162], [10.489, 8.394, 3.937], [2.627, 7.454, 0.952], [6.843, 9.822, 0.15], [8.285, 2.739, 9.007], [7.92, 4.793, 5.595], [9.506, 11.003, 10.533], [10.924, 5.52, 5.022], [8.339, 11.114, 2.2], [7.231, 7.461, 9.245], [0.947, 7.703, 6.881], [2.063, 7.28, 3.962], [7.672, 1.937, 4.33], [2.82, 10.75, 0.657], [9.087, 8.168, 1.052], [4.321, 9.075, 2.851], [9.997, 0.105, 5.059], [5.094, 6.163, 3.871], [6.258, 7.038, 1.024], [9.64, 3.495, 3.365], [0.272, 9.197, 0.891], [4.371, 8.407, 9.985], [7.116, 8.7, 3.331], [8.292, 2.408, 0.832], [11.166, 1.141, 1.397], [10.188, 8.825, 9.119], [1.463, 10.607, 3.444], [11.184, 6.135, 1.87], [0.645, 6.674, 10.054], [6.42, 3.87, 3.111], [2.46, 2.837, 0.568]], "Si": [[7.782, 10.601, 9.884], [1.279, 4.179, 5.065], [5.199, 5.562, 0.553], [0.456, 7.229, 5.017], [1.825, 6.318, 2.274], [11.04, 7.303, 8.445], [7.012, 4.096, 8.688], [8.309, 5.932, 9.353], [4.42, 8.26, 8.029], [8.839, 3.181, 5.16], [9.395, 5.777, 6.316], [8.621, 7.859, 4.053], [5.626, 7.681, 2.812], [1.35, 8.147, 11.012], [5.434, 3.776, 10.385], [1.77, 10.881, 8.517], [9.995, 9.231, 10.991], [2.954, 1.699, 8.154], [4.145, 1.456, 3.484], [8.996, 3.533, 10.743], [3.298, 6.139, 4.926], [0.577, 2.71, 0.466], [8.378, 8.804, 8.505], [0.006, 10.083, 4.589], [10.777, 5.58, 0.036], [2.881, 9.717, 10.157], [5.188, 1.156, 7.234], [6.684, 9.957, 4.748], [7.915, 9.379, 1.734], [2.677, 6.87, 7.206], [10.094, 5.31, 3.291], [4.816, 10.026, 6.437], [9.377, 0.793, 0.906], [2.061, 5.519, 9.208], [4.822, 4.68, 2.646], [1.333, 2.06, 6.409], [3.116, 3.336, 10.029], [3.46, 1.302, 1.148], [6.472, 0.015, 1.352], [9.568, 2.664, 7.526], [6.311, 4.541, 6.564], [1.523, 9.531, 6.525], [6.154, 8.219, 10.714], [2.008, 1.221, 4.233], [10.63, 10.714, 8.917], [1.026, 10.773, 1.601], [11.112, 2.656, 2.627], [3.615, 6.779, 10.71], [5.189, 10.707, 3.195], [10.448, 0.708, 6.75], [11.03, 4.245, 8.617], [6.934, 1.34, 9.06], [7.012, 5.374, 4.026], [5.943, 2.628, 4.622], [3.36, 9.107, 1.375], [8.099, 6.589, 1.213], [8.143, 7.867, 6.339], [8.396, 0.248, 4.158], [2.593, 3.916, 2.262], [10.651, 7.989, 2.068], [6.537, 1.968, 0.095], [7.969, 2.912, 2.671], [2.768, 9.106, 3.992], [6.309, 6.957, 7.537]]}}, "run_times": ["melt and quenches on learned NEPs in LAMMPS, and an anneal on PET-MAD-S 1.6, 6 runs (100 atoms): 3,232 to 4,983 s each on 4 vCPUs (AMD EPYC).", "r²SCAN+rVV10 relaxation in VASP, 6 runs (100 atoms): 273 to 823 s each on 16 vCPUs (AMD EPYC).", "r²SCAN response to a field in VASP, 3 runs (100 atoms): 1,161 to 1,944 s each on 16 vCPUs (AMD EPYC).", "r²SCAN+rVV10 force constants in VASP, 3 runs (100 atoms): 406 to 523 s each on 16 vCPUs (AMD EPYC).", "r²SCAN+rVV10 elastic constants in VASP, 6 runs (100 atoms): 728 to 2,220 s each on 16 vCPUs (AMD EPYC, Intel Xeon).", "HSE06 levels in VASP, 4 runs (100 atoms): 61 to 176 s each on 16 vCPUs (AMD EPYC).", "r²SCAN optical spectrum in VASP, 4 runs (100 atoms): 308 to 465 s each on 16 vCPUs (AMD EPYC).", "r²SCAN response to a field in VASP, with no result: 61 s on 16 vCPUs (AMD EPYC)."]}